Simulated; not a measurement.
{"formula": "Sc2Co3Ni", "space_group": "R-3m", "property": "relaxed structure and formation energy", "method": {"name": "r²SCAN", "program": "dft", "known_error": "On magnetic metals in our tests, it missed measured formation enthalpies by 0.08 eV per atom and volumes by 2% on average. Its competing phases and elements may have used any of our builds. Put on one zero, their energies agreed within 0.13 meV per atom in nine of ten, but about one magnetic run in fifty ended in another state."}, "notes": ["A learned potential took the relaxation's first steps, and DFT finished it. No distortion of lower symmetry was looked for, except any that an order of spins or orbitals brings, so the crystal may be unstable against one.", "The hull is built from a list of measured and predicted phases of these elements, in the same method. Most of those were relaxed by a learned potential and then loosely by DFT, which in a few left the potential's cell as it was.", "In our tests the cohesive energies of 22 transition metals missed by 0.4 eV per atom on average, and a compound carries its elements' errors in proportion.", "The states at the Fermi level are averaged over about 0.1 eV.", "The formation energy is relative to hcp Sc (ferromagnetic in r²SCAN, unlike the real metal; the moments lower that metal by about 40 meV per Sc atom), ferromagnetic fcc Co (lower in r²SCAN than its usual form) and ferromagnetic fcc Ni.", "Our list of phases has no other structure of this formula, so none was compared.", "r²SCAN puts the magnetic metals Cr, Fe and Co too low in energy beside many of their compounds, so one that has been made can seem unstable, most of all where that element is among its competing phases. In our tests, the formation energies of CoSb, Co₂P, Zr₂Co, HfCo₂, FeGe, FeSi and Cr₃Si lay about 0.1 to 0.2 eV per atom above measured ones, but those of Pt's alloys with Cr or Fe (CrPt₃, FePt, FePt₃ and Fe₃Pt) lay about as far below.", "r²SCAN can give a metal moments that are too large, or that the real one lacks, and can choose the wrong order."], "structure": {"cell": {"a": 4.773, "c": 12.473}, "sites": [["Sc", "6c", 0, 0, 0.3797], ["Co", "9d", 0.5, 0, 0.5], ["Ni", "3a", 0, 0, 0]], "relaxed_in": "r²SCAN", "before_relaxation": {"source": "a calculated one from the Alexandria database", "space_group": "R-3m", "cell": {"a": 4.832, "c": 12.207}, "sites": [["Sc", "6c", 0, 0, 0.3773], ["Co", "9d", 0.5, 0, 0.5], ["Ni", "3a", 0, 0, 0]]}}, "values": {"formation_energy_eV_per_atom": -0.341, "energy_above_hull_meV_per_atom": 0, "cohesive_energy_eV_per_atom": 4.82, "band_gap_eV": 0.0, "states_at_fermi_level_per_eV_per_atom": 0.43, "unenhanced_sommerfeld_coefficient_mJ_per_K2_per_mol_of_atoms": 1.02, "density_g_per_cm3": 6.59, "volume_Å3_per_atom": 13.67, "magnetic_order": "ferromagnetic", "kind_of_order_is_decided_in_this_method": true, "net_moment_μB_per_formula_unit": 3.14, "dimensions_of_bonding": 3, "is_polar": false, "nearest_neighbours_Å": {"Co–Co": 2.39, "Co–Ni": 2.49, "Sc–Ni": 2.82}, "neighbours": {"Sc": "3 Ni at 2.82 Å, 9 Co (6 at 2.82 and 3 at 2.99 Å) and 4 Sc (3 at 2.99 and 1 at 3.00 Å)", "Co": "4 Co at 2.39 Å, 2 Ni at 2.49 Å and 6 Sc (4 at 2.82 and 2 at 2.99 Å) [icosahedron]", "Ni": "6 Co at 2.49 Å and 6 Sc at 2.82 Å [icosahedron]"}, "lowest_mixture_of_other_formulas": [{"formula": "ScCo2", "space_group": "Fd-3m", "share_of_atoms": 0.75, "formation_energy_eV_per_atom": -0.275, "structure_is_from": "the Materials Project"}, {"formula": "ScNi2", "space_group": "Fd-3m", "share_of_atoms": 0.25, "formation_energy_eV_per_atom": -0.488, "structure_is_from": "the Materials Project"}], "energy_above_that_mixture_meV_per_atom": -13}, "notes_on_the_results": {"notes": ["The relaxed crystal is itself among the listed phases, one from Alexandria."]}, "run_times": {"relaxation_and_ground_state": ["The learned potential PET-OMat, first guess at the structure, which DFT may not use (6 atoms): 22 s on 4 vCPUs (AMD EPYC).", "r²SCAN single point, 3 runs (6 atoms, spin-polarised): from 15 s (5×5×5 k-mesh) to 86 s (8×8×8 k-mesh, light settings) on 4 vCPUs (AMD EPYC), summing to 2.1 min.", "r²SCAN single point (12 atoms, 256 k-points, spin-polarised, light settings): 2.3 min on 16 vCPUs (AMD EPYC).", "r²SCAN relaxation, 3 runs (spin-polarised): from 11 s (6 atoms, 8×8×8 k-mesh, 6 steps) to 28 s (24 atoms, 128 k-points, 4 steps) on 16 vCPUs (AMD EPYC), summing to 58 s.", "r²SCAN single point, 6 runs: from 8 s (6 atoms, 8×8×8 k-mesh, light settings) to 25 s (6 atoms, 11×11×11 k-mesh, spin-polarised) on 4 vCPUs (AMD EPYC), summing to 1.8 min.", "r²SCAN single point, 7 runs (spin-polarised): from 14 s (12 atoms, 256 k-points, light settings) to 31 s (24 atoms, 324 k-points) on 16 vCPUs (AMD EPYC), summing to 2.4 min.", "r²SCAN relaxation (6 atoms, 448 k-points, spin-polarised, 3 steps): 59 s on 16 vCPUs (AMD EPYC).", "r²SCAN single point with band energies (6 atoms, 1,296 k-points, bands at 288 k-points, spin-polarised): 15 s on 16 vCPUs (AMD EPYC).", "Together these used 2.1 vCPU-hours."]}}